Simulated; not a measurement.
{"formula": "Nb2O2(Se2O5)(SeO3)2", "space_group": "Pc", "property": "large polarons", "method": {"name": "r²SCAN, by Fröhlich's model and Feynman's solution of it, from the band masses, the Born charges and the vibrations at Γ", "program": "dft", "known_error": "In our tests on six simple semiconductors and halides, the electrons' coupling lay within 20% of the value that follows from measurements in five (listed by Devreese, arXiv:cond-mat/0004497) and was half of it in CuCl (whose measured phonon we took from memory), and holes, edges of d or f bands and compounds of Pb, Bi or Po weren't tested."}, "notes": ["Spin–orbit coupling is left out. Where an edge is made of the levels of Se, other than s levels, it can change that carrier's mass severalfold, and the other values change with the mass.", "Masses are in electron masses, at the polar phonons' energy from each band edge, and α is the Fröhlich coupling. The model leaves out short-range forces, which can trap a carrier whatever its α.", "Here k is in the reciprocal vectors of the cell that is given.", "The remaining notes are on the crystal's structure and ground state.", "The gap in r²SCAN is typically 20 to 30% too narrow, by our tests."], "structure": {"cell": {"a": 11.461, "b": 6.724, "c": 7.59, "beta": 108.95}, "sites": [["Nb", "2a", 0, 0.0043, 0], ["Nb", "2a", 0.3496, 0.4932, 0.8893], ["Se", "2a", 0.0126, 0.4442, 0.7393], ["Se", "2a", 0.336, 0.0567, 0.1524], ["Se", "2a", 0.6613, 0.4824, 0.4333], ["Se", "2a", 0.6739, 0.0709, 0.7794], ["O", "2a", 0.0034, 0.0781, 0.2282], ["O", "2a", 0.011, 0.2871, 0.5592], ["O", "2a", 0.168, 0.4784, 0.8323], ["O", "2a", 0.1828, 0.0144, 0.0538], ["O", "2a", 0.3327, 0.2156, 0.3279], ["O", "2a", 0.3552, 0.4212, 0.6647], ["O", "2a", 0.3595, 0.2133, 0.9899], ["O", "2a", 0.5305, 0.4727, 0.5034], ["O", "2a", 0.5879, 0.0995, 0.3288], ["O", "2a", 0.6775, 0.246, 0.964], ["O", "2a", 0.7669, 0.4157, 0.626], ["O", "2a", 0.8205, 0.0212, 0.3891], ["O", "2a", 0.9921, 0.287, 0.9028]], "relaxed_in": "r²SCAN", "starting_structure": "a calculated one from the Materials Project"}, "values": {"electron_frohlich_coupling": 3.53, "electron_polaron_binding_meV": 271, "electron_polaron_mass_m_e": null, "hole_frohlich_coupling": 4.93, "hole_polaron_binding_meV": 388, "hole_polaron_mass_m_e": null, "mean_longitudinal_polar_phonon_meV": 73}, "ground_state": {"method": "r²SCAN", "program": "dft", "energy_above_hull_meV_per_atom": 0, "magnetic_order": "none"}, "notes_on_the_results": {"notes": ["ε∞ is 4.20 and ε₀ is 15.3, and 1/ε∞ − 1/ε₀, as a mean over directions, is 0.172. The longitudinal polar modes that screen most lie between 36 and 115 meV. One mean stands for them only roughly.", "Electrons, at the zone-boundary point k = (0, 0.5, 0): the conductivity mass is 1.9, and α uses ⟨√m⟩² = 2.1. Summed over the polar modes, α is 3.53, and with a mean phonon of 73 meV the length √(ħ/2mω) is 5.0 Å. The polaron is bound by 271 meV, and its mass is 5.3. With the band's anisotropy, the coupling adds to the polaron's mass, to first order, as α = 4.68 would in a round band. By direction and band, the masses run from about 0.72 to 5.8 or more, so one mass stands for them only roughly. So heavy a carrier, with so short a length, may really be a small polaron, which this model doesn't describe. The band is no ellipsoid, and by a rough estimate its warping could change the polaron's mass by over a fifth. So the polaron's mass counts as no value.", "Holes, at the zone-boundary point k = (0.5, 0.5, 0): the conductivity mass is 3.2, and α uses ⟨√m⟩² = 4.1. Summed over the polar modes, α is 4.93, and with a mean phonon of 73 meV the length √(ħ/2mω) is 3.6 Å. The polaron is bound by 388 meV, and its mass is 20. With the band's anisotropy, the coupling adds to the polaron's mass, to first order, as α = 7.13 would in a round band. By direction and band, the masses run from about 1.2 to 18 or more, so one mass stands for them only roughly. The polaron's mass counts as no value, since at so strong a coupling it rises steeply with any error in α, and the carrier may trap itself. At the zone-boundary point k = (0, 0.5, 0) the valence bands are within 0.03 eV of this edge, which a parabola with that conductivity mass wouldn't be, so the holes' values are rough.", "Each band within 0.12 eV of an edge is calculated out to 0.4 Å⁻¹ from it, and interpolated smoothly between the calculated directions. The conductivity mass is from the carriers' mean squared speed in those bands, by Boltzmann's weights. Their kT is set to two fifths of the phonons' energy, so that a parabolic band's current would be carried at that energy.", "For the coupling and the range of masses, a band is taken as a parabola in each direction, which understates α and the polaron's mass where it flattens further out. Where it doesn't reach the phonons' energy, the parabola is fitted where it comes nearest to that, and is rough. In the coupling, a split-off band counts by its Boltzmann factor at 300 K, or is left out if it's over 0.04 eV away and flat in some direction. A polaron's mass is the conductivity mass times the factor that Feynman's whole solution gives for the ellipsoid that best fits its band."]}, "run_times": {"this_property": ["r²SCAN DFPT Γ-point phonons, permittivity and Born charges with their ground state (38 atoms, 24 k-points, further k-points of its own for the field's response): 11 s on one H100 GPU.", "r²SCAN single point with band energies, 2 runs (38 atoms, 18 k-points, bands at 105 k-points): 70 to 85 s each on 16 vCPUs (AMD EPYC).", "Together these used 41 vCPU-minutes and 11 s of an H100."]}}